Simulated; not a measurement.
{"formula": "GdTiSbO6", "space_group": "P312", "property": "effective masses", "method": {"name": "r²SCAN without spin–orbit coupling or phonons, as the bare bands' conductivity masses, averaged over each edge's carriers at 300 K", "program": "The DFT code and BoltzTraP2 26.3.1", "known_error": "We have no test on magnets or on bands as narrow as its holes', whose masses depend strongly on the functional, and whose real carriers often hop as small polarons."}, "notes": ["A carrier's mass is the harmonic mean over directions.", "The distance to the next band is the least at one k-point, among the states within 0.1 eV of the edge.", "A density-of-states mass is that of one band with both spins which would hold as many carriers.", "The moments are held in their order, which a real crystal may have lost at 300 K. Another order, even of nearly the same energy, can halve or double a heavy mass.", "Coordinates of k are in the reciprocal axes of the conventional cell.", "The remaining notes are on the crystal's structure and ground state.", "In a wide-gap oxide of Ti, V, Nb, Ta, Mo or W, the gap in r²SCAN is typically 0 to 15% below the measured edge of absorption, by our tests.", "r²SCAN can choose the wrong magnetic order, or give one to a crystal that really has none."], "caution": "The crystal's structure or ground state is in some doubt; see the notes after the results.", "values": {"electron_mass_mₑ": 1.2, "electron_masses_by_direction_mₑ": {"in the ab plane": 0.9, "along c": 3.5}, "electron_density_of_states_mass_mₑ": 1.2, "effective_density_of_conduction_states_at_300_K_per_cm3": 3.4e+19, "conduction_bottom_at": "Γ", "distance_to_the_next_conduction_band_of_its_spin_eV": 0.6, "distance_to_the_conduction_bottom_of_the_other_spin_eV": 0.0, "hole_mass_mₑ": 4.0, "hole_masses_by_direction_mₑ": {"in the ab plane": 8.1, "along c": 1.9}, "hole_density_of_states_mass_mₑ": 7.8, "effective_density_of_valence_states_at_300_K_per_cm3": 5.5e+20, "valence_top_at": "near k = (0.33, 0, 0)", "distance_to_the_next_valence_band_of_its_spin_eV": 0.0, "distance_to_the_valence_top_of_the_other_spin_eV": 0.06}, "structure": {"cell": {"a": 5.187, "c": 4.938}, "sites": [["Gd", "1a", 0, 0, 0], ["Ti", "1d", "1/3", "2/3", 0.5], ["Sb", "1f", "2/3", "1/3", 0.5], ["O", "6l", 0.0019, 0.366, 0.2811]], "relaxed_in": "r²SCAN", "starting_structure": "a calculated one, made by putting other elements into a structure from the Materials Project or the Crystallography Open Database and relaxing it with the learned potential PET-OMat"}, "ground_state": {"method": "r²SCAN", "program": "dft", "energy_above_hull_meV_per_atom": 15, "magnetic_order": "ferromagnetic", "kind_of_order_is_decided_in_this_method": false}, "notes_on_the_results": {"notes": ["The remaining notes are on the crystal's structure and ground state.", "The magnetic order is undecided, since the lowest states are too close to rank with confidence."]}, "run_times": {"this_property": ["r²SCAN single point with band energies, 5 runs (9 atoms, 8×8×8 k-mesh, spin-polarised): from 14 s (bands at 78 k-points) to 46 s (bands at 320 k-points) on 16 vCPUs (Intel Xeon), summing to 2.0 min.", "r²SCAN single point with band energies (9 atoms, 8×8×8 k-mesh, bands at 1 k-point, spin-polarised): 41 s on 4 vCPUs (Intel Xeon).", "BoltzTraP2, band interpolation and Boltzmann transport (9 atoms, 9 bands, 397 irreducible k-points): 13 s on 4 vCPUs (AMD EPYC).", "Together these used 36 vCPU-minutes."]}}